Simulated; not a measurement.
{"series": "Responses to fields and strains: Al0.67Sc0.33N with 1 X on cation sites and 1 Ti on cation sites, in a cell of 48 formula units, stress-free", "what_changes": "the element X", "about": "These values are gathered from the members' own records, and the series may have further members that aren't given here. A pair of members is compared in the methods that have both. The methods disagree on it if two put it in opposite orders, each by more than any stated margin, and it's otherwise too close to tell if one is within that margin. Signs are counted likewise. A percentage is null where the mean size is within the margin. Agreement between methods doesn't show that they're right.", "quantities": [{"quantity": "the wurtzite phase's static permittivity along c", "methods_and_checks": ["DFT, for one domain at 0 K, from structures that the learned potential PET-MAD proposed. Each functional has its own relaxations. Against measurements, the static permittivity of stress-free cells in r²SCAN+rVV10 had errors of −35 to +15% (9 values) in AlN and its alloys."], "members": [{"member": "Mg", "r²SCAN+rVV10": 13.44, "r²SCAN": 13.37, "PBEsol": 14.52, "LDA": 14.43, "HSE06": 13.25}, {"member": "Ca", "r²SCAN+rVV10": 13.45, "r²SCAN": 13.39, "PBEsol": 14.52, "LDA": 14.41, "HSE06": 13.25}, {"member": "Zn", "r²SCAN+rVV10": 13.69, "r²SCAN": 13.61, "PBEsol": 14.8, "LDA": 14.7, "HSE06": 13.48}], "agreement": {"margin": 0.05, "all methods": {"on_each_member's_sign": {"agree": 3, "disagree": 0}, "on_each_pair's_order": {"agree": 2, "disagree": 0, "too_close_to_tell": 1}}, "r²SCAN against r²SCAN+rVV10": {"on_each_member's_sign": {"agree": 3, "disagree": 0}, "on_each_pair's_order": {"agree": 2, "disagree": 0, "too_close_to_tell": 1}, "mean_difference": -0.07, "mean_absolute_difference_as_percent_of_the_mean_size": 0.5, "mean_absolute_difference_in_changes_between_members_as_percent_of_their_mean_size": 8.0}, "PBEsol against r²SCAN+rVV10": {"on_each_member's_sign": {"agree": 3, "disagree": 0}, "on_each_pair's_order": {"agree": 2, "disagree": 0, "too_close_to_tell": 1}, "mean_difference": 1.09, "mean_absolute_difference_as_percent_of_the_mean_size": 8.0, "mean_absolute_difference_in_changes_between_members_as_percent_of_their_mean_size": 16.0}, "LDA against r²SCAN+rVV10": {"on_each_member's_sign": {"agree": 3, "disagree": 0}, "on_each_pair's_order": {"agree": 2, "disagree": 0, "too_close_to_tell": 1}, "mean_difference": 0.987, "mean_absolute_difference_as_percent_of_the_mean_size": 7.3, "mean_absolute_difference_in_changes_between_members_as_percent_of_their_mean_size": 20.0}, "HSE06 against r²SCAN+rVV10": {"on_each_member's_sign": {"agree": 3, "disagree": 0}, "on_each_pair's_order": {"agree": 2, "disagree": 0, "too_close_to_tell": 1}, "mean_difference": -0.2, "mean_absolute_difference_as_percent_of_the_mean_size": 1.5, "mean_absolute_difference_in_changes_between_members_as_percent_of_their_mean_size": 8.0}}}, {"quantity": "the wurtzite phase's e33, in C/m²", "methods_and_checks": ["DFT, for one domain at 0 K, from structures that the learned potential PET-MAD proposed. Each functional has its own relaxations. Against measurements, the constants e of stress-free cells in r²SCAN+rVV10 had errors of −13 to +24% (14 values) in AlN and its alloys."], "members": [{"member": "Mg", "r²SCAN+rVV10": 2.64, "r²SCAN": 2.52, "PBEsol": 2.83, "LDA": 3.03, "HSE06": 2.64}, {"member": "Ca", "r²SCAN+rVV10": 2.63, "r²SCAN": 2.51, "PBEsol": 2.8, "LDA": 2.99, "HSE06": 2.62}, {"member": "Zn", "r²SCAN+rVV10": 2.66, "r²SCAN": 2.53, "PBEsol": 2.85, "LDA": 3.04, "HSE06": 2.65}], "agreement": {"margin": 0.015, "all methods": {"on_each_member's_sign": {"agree": 3, "disagree": 0}, "on_each_pair's_order": {"agree": 1, "disagree": 0, "too_close_to_tell": 2}}, "r²SCAN against r²SCAN+rVV10": {"on_each_member's_sign": {"agree": 3, "disagree": 0}, "on_each_pair's_order": {"agree": 1, "disagree": 0, "too_close_to_tell": 2}, "mean_difference": -0.123, "mean_absolute_difference_as_percent_of_the_mean_size": 4.7, "mean_absolute_difference_in_changes_between_members_as_percent_of_their_mean_size": 33.3}, "PBEsol against r²SCAN+rVV10": {"on_each_member's_sign": {"agree": 3, "disagree": 0}, "on_each_pair's_order": {"agree": 2, "disagree": 0, "too_close_to_tell": 1}, "mean_difference": 0.183, "mean_absolute_difference_as_percent_of_the_mean_size": 6.9, "mean_absolute_difference_in_changes_between_members_as_percent_of_their_mean_size": 66.7}, "LDA against r²SCAN+rVV10": {"on_each_member's_sign": {"agree": 3, "disagree": 0}, "on_each_pair's_order": {"agree": 1, "disagree": 0, "too_close_to_tell": 2}, "mean_difference": 0.377, "mean_absolute_difference_as_percent_of_the_mean_size": 14.2, "mean_absolute_difference_in_changes_between_members_as_percent_of_their_mean_size": 100.0}, "HSE06 against r²SCAN+rVV10": {"on_each_member's_sign": {"agree": 3, "disagree": 0}, "on_each_pair's_order": {"agree": 1, "disagree": 0, "too_close_to_tell": 2}, "mean_difference": -0.00667, "mean_absolute_difference_as_percent_of_the_mean_size": 0.3, "mean_absolute_difference_in_changes_between_members_as_percent_of_their_mean_size": 33.3}}}, {"quantity": "the wurtzite phase's d33 with its plane clamped, in pm/V", "methods_and_checks": ["DFT, for one domain at 0 K, from structures that the learned potential PET-MAD proposed. Each functional has its own relaxations. Against measurements, the constants d of stress-free cells in r²SCAN+rVV10 had errors of −22 to +28% (9 values) in AlN and its alloys."], "members": [{"member": "Mg", "r²SCAN+rVV10": 13.39, "r²SCAN": 12.48, "PBEsol": 16.4, "LDA": 17.47, "HSE06": 13.44}, {"member": "Ca", "r²SCAN+rVV10": 13.38, "r²SCAN": 12.52, "PBEsol": 16.19, "LDA": 17.16, "HSE06": 13.38}, {"member": "Zn", "r²SCAN+rVV10": 13.29, "r²SCAN": 12.4, "PBEsol": 16.2, "LDA": 17.15, "HSE06": 13.36}], "agreement": {"margin": 0.05, "all methods": {"on_each_member's_sign": {"agree": 3, "disagree": 0}, "on_each_pair's_order": {"agree": 1, "disagree": 0, "too_close_to_tell": 2}}, "r²SCAN against r²SCAN+rVV10": {"on_each_member's_sign": {"agree": 3, "disagree": 0}, "on_each_pair's_order": {"agree": 2, "disagree": 0, "too_close_to_tell": 1}, "mean_difference": -0.887, "mean_absolute_difference_as_percent_of_the_mean_size": 6.6, "mean_absolute_difference_in_changes_between_members_as_percent_of_their_mean_size": 50.0}, "PBEsol against r²SCAN+rVV10": {"on_each_member's_sign": {"agree": 3, "disagree": 0}, "on_each_pair's_order": {"agree": 1, "disagree": 0, "too_close_to_tell": 2}, "mean_difference": 2.91, "mean_absolute_difference_as_percent_of_the_mean_size": 21.8, "mean_absolute_difference_in_changes_between_members_as_percent_of_their_mean_size": 200.0}, "LDA against r²SCAN+rVV10": {"on_each_member's_sign": {"agree": 3, "disagree": 0}, "on_each_pair's_order": {"agree": 1, "disagree": 0, "too_close_to_tell": 2}, "mean_difference": 3.91, "mean_absolute_difference_as_percent_of_the_mean_size": 29.3, "mean_absolute_difference_in_changes_between_members_as_percent_of_their_mean_size": 300.0}, "HSE06 against r²SCAN+rVV10": {"on_each_member's_sign": {"agree": 3, "disagree": 0}, "on_each_pair's_order": {"agree": 1, "disagree": 0, "too_close_to_tell": 2}, "mean_difference": 0.04, "mean_absolute_difference_as_percent_of_the_mean_size": 0.3, "mean_absolute_difference_in_changes_between_members_as_percent_of_their_mean_size": 70.0}}}, {"quantity": "the wurtzite phase's thickness coupling kt², in %", "methods_and_checks": ["DFT, for one domain at 0 K, from structures that the learned potential PET-MAD proposed. Each functional has its own relaxations. Against measurements, the coupling of stress-free cells in r²SCAN+rVV10 had errors of −4 to +94% (7 values) in AlN and its alloys."], "members": [{"member": "Mg", "r²SCAN+rVV10": 22.9, "r²SCAN": 21.0, "PBEsol": 26.6, "LDA": 29.3, "HSE06": 23.2}, {"member": "Ca", "r²SCAN+rVV10": 22.8, "r²SCAN": 20.9, "PBEsol": 26.1, "LDA": 28.7, "HSE06": 23.0}, {"member": "Zn", "r²SCAN+rVV10": 22.6, "r²SCAN": 20.7, "PBEsol": 26.0, "LDA": 28.6, "HSE06": 22.9}], "agreement": {"margin": 0.15, "all methods": {"on_each_member's_sign": {"agree": 3, "disagree": 0}, "on_each_pair's_order": {"agree": 1, "disagree": 0, "too_close_to_tell": 2}}, "r²SCAN against r²SCAN+rVV10": {"on_each_member's_sign": {"agree": 3, "disagree": 0}, "on_each_pair's_order": {"agree": 2, "disagree": 0, "too_close_to_tell": 1}, "mean_difference": -1.9, "mean_absolute_difference_as_percent_of_the_mean_size": 8.3, "mean_absolute_difference_in_changes_between_members_as_percent_of_their_mean_size": 0.0}, "PBEsol against r²SCAN+rVV10": {"on_each_member's_sign": {"agree": 3, "disagree": 0}, "on_each_pair's_order": {"agree": 1, "disagree": 0, "too_close_to_tell": 2}, "mean_difference": 3.47, "mean_absolute_difference_as_percent_of_the_mean_size": 15.2, "mean_absolute_difference_in_changes_between_members_as_percent_of_their_mean_size": 133.3}, "LDA against r²SCAN+rVV10": {"on_each_member's_sign": {"agree": 3, "disagree": 0}, "on_each_pair's_order": {"agree": 1, "disagree": 0, "too_close_to_tell": 2}, "mean_difference": 6.1, "mean_absolute_difference_as_percent_of_the_mean_size": 26.8, "mean_absolute_difference_in_changes_between_members_as_percent_of_their_mean_size": 166.7}, "HSE06 against r²SCAN+rVV10": {"on_each_member's_sign": {"agree": 3, "disagree": 0}, "on_each_pair's_order": {"agree": 1, "disagree": 0, "too_close_to_tell": 2}, "mean_difference": 0.267, "mean_absolute_difference_as_percent_of_the_mean_size": 1.2, "mean_absolute_difference_in_changes_between_members_as_percent_of_their_mean_size": 33.3}}}, {"quantity": "the wurtzite phase's C33, in GPa", "methods_and_checks": ["DFT, for one domain at 0 K, from structures that the learned potential PET-MAD proposed. Each functional has its own relaxations. Against measurements, the stiffness of stress-free cells in r²SCAN+rVV10 had errors of −16 to +14% (19 values) in AlN and its alloys."], "members": [{"member": "Mg", "r²SCAN+rVV10": 197.0, "r²SCAN": 202.0, "PBEsol": 173.0, "LDA": 174.0, "HSE06": 196.0}, {"member": "Ca", "r²SCAN+rVV10": 196.0, "r²SCAN": 200.0, "PBEsol": 173.0, "LDA": 174.0, "HSE06": 196.0}, {"member": "Zn", "r²SCAN+rVV10": 200.0, "r²SCAN": 204.0, "PBEsol": 176.0, "LDA": 177.0, "HSE06": 199.0}], "agreement": {"margin": 1.5, "all methods": {"on_each_member's_sign": {"agree": 3, "disagree": 0}, "on_each_pair's_order": {"agree": 2, "disagree": 0, "too_close_to_tell": 1}}, "r²SCAN against r²SCAN+rVV10": {"on_each_member's_sign": {"agree": 3, "disagree": 0}, "on_each_pair's_order": {"agree": 2, "disagree": 0, "too_close_to_tell": 1}, "mean_difference": 4.33, "mean_absolute_difference_as_percent_of_the_mean_size": 2.2, "mean_absolute_difference_in_changes_between_members_as_percent_of_their_mean_size": 25.0}, "PBEsol against r²SCAN+rVV10": {"on_each_member's_sign": {"agree": 3, "disagree": 0}, "on_each_pair's_order": {"agree": 2, "disagree": 0, "too_close_to_tell": 1}, "mean_difference": -23.7, "mean_absolute_difference_as_percent_of_the_mean_size": 12.0, "mean_absolute_difference_in_changes_between_members_as_percent_of_their_mean_size": 25.0}, "LDA against r²SCAN+rVV10": {"on_each_member's_sign": {"agree": 3, "disagree": 0}, "on_each_pair's_order": {"agree": 2, "disagree": 0, "too_close_to_tell": 1}, "mean_difference": -22.7, "mean_absolute_difference_as_percent_of_the_mean_size": 11.5, "mean_absolute_difference_in_changes_between_members_as_percent_of_their_mean_size": 25.0}, "HSE06 against r²SCAN+rVV10": {"on_each_member's_sign": {"agree": 3, "disagree": 0}, "on_each_pair's_order": {"agree": 2, "disagree": 0, "too_close_to_tell": 1}, "mean_difference": -0.667, "mean_absolute_difference_as_percent_of_the_mean_size": 0.3, "mean_absolute_difference_in_changes_between_members_as_percent_of_their_mean_size": 25.0}}}]}